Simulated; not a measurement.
{"formula": "TiTaC", "space_group": "P3m1", "property": "orbital make-up of the electronic states", "method": {"name": "r²SCAN, with Löwdin's projections of the states", "program": "our DFT code", "known_error": "In our tests on 61 crystals, our DFT code and VASP agreed within 0.05 eV on a centre and 1 point on a share nine times in ten, but another choice of orbitals often changes a share by 10 to 60% of itself, and typically moves a centre by 0.1 eV, or by 0.3 for an early metal's d and 0.7 for a metal's p."}, "notes": ["Our DFT code projects the states on free atoms' orbitals, made orthogonal by Löwdin's method, and our own script averages over energy, so counts and shares are approximate.", "A shell's centre is the mean energy of the middle 80% of its filled states, over all its element's atoms, and its marks are the means around their 10% and 90% points. Its count includes its share of the bonds, so a formally empty shell has one too.", "Energies are from the Fermi level, and states are counted down to −17 eV. A shell may have gaps between its marks, so its centre is a mean and needn't be a level. Weight in a distant band can pull a mark far out, and the centre too.", "Densities of states are of both spins, and are converged to about 5%, except beside narrow peaks and in dips. Those at the Fermi level are averaged over about 0.1 eV, so beside a steep edge they take in its tail.", "The rest of the states lies in shells that aren't named, such as most elements' outer s, or in no orbital, as between the atoms. Most metals' empty p shells aren't projected on, so their neighbours' counts and shares take in part of that weight.", "These states are calculated without spin–orbit coupling, which would split Ta 5d."], "caution": "The crystal's structure or ground state is in some doubt; see the notes after the results.", "structure": {"cell": {"a": 3.074, "c": 4.918}, "sites": [["Ti", "1a", 0, 0, 0], ["Ta", "1b", "1/3", "2/3", 0.4974], ["C", "1c", "2/3", "1/3", 0.2412]], "relaxed_in": "r²SCAN", "starting_structure": "a calculated one from the Alexandria database"}, "values": {"filled_shells": {"Ti 3d": {"electrons_per_atom": 2.8, "centre_eV": -2.02, "lower_mark_eV": -5.9, "upper_mark_eV": -0.3}, "Ta 5d": {"electrons_per_atom": 3.9, "centre_eV": -2.64, "lower_mark_eV": null, "upper_mark_eV": -0.6}, "C 2p": {"electrons_per_atom": 3.3, "centre_eV": -3.97, "lower_mark_eV": -5.6, "upper_mark_eV": -2.0}}, "states_at_the_fermi_level_per_eV_per_atom": 0.65, "mean_states_per_eV_per_atom_in_ranges_from_the_fermi_level": {"−1.5 to 0 eV": 0.75, "−0.3 to 0 eV": 0.67, "0 to 0.3 eV": 0.68, "0 to 1.5 eV": 0.43}, "shares_at_the_fermi_level_percent": {"Ti 3d": 49, "Ta 5d": 35, "C 2p": 5, "the rest": 11}, "states_at_the_fermi_level_per_eV_per_atom_of_its_element": {"Ti 3d": 0.96, "Ta 5d": 0.69, "C 2p": 0.1}}, "ground_state": {"method": "r²SCAN", "program": "our DFT code", "energy_above_hull_meV_per_atom": 51, "magnetic_order": "ferromagnetic", "kind_of_order_is_decided_in_this_method": false}, "notes_on_the_results": {"notes": ["Part of Ta 5d lies far down, among the s bands, which pull its lower mark down to −7.3 eV, so that isn't given as a value.", "Within 1.5 eV of the Fermi level the density of states, per eV and atom and averaged over about 0.1 eV, is highest (1.03) at −1.25 eV. It stays above half of that from −2.12 to −0.68 eV, which reaches beyond those 1.5 eV. Within 1.5 eV of the Fermi level it is lowest (0.21) at +0.60 eV.", "The remaining notes are on the crystal's structure and ground state.", "The magnetic order is undecided, since a rougher run with opposed spins, which are slight within the atomic spheres, ended near or below parallel spins and wasn't followed up. DFT often gives a metal weak moments that the real one lacks, so this one's may not be real."]}, "run_times": {"this_property": ["Our DFT code, r²SCAN single point with density of states, 2 runs (3 atoms, 8,750-point k-mesh for the density of states, spin-polarised): 20 s (1,183 k-points) and 29 s (4,400 k-points) on 16 vCPUs (AMD EPYC)."]}}